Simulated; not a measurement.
{"formula": "TiNi5Si", "space_group": "P4/mmm", "property": "orbital make-up of the electronic states", "method": {"name": "r²SCAN, with Löwdin's projections of the states", "program": "our DFT code", "known_error": "In our tests on 61 crystals, our DFT code and VASP agreed within 0.05 eV on a centre and 1 point on a share nine times in ten, but another choice of orbitals often changes a share by 10 to 60% of itself, and typically moves a centre by 0.1 eV, or by 0.3 for an early metal's d and 0.7 for a metal's p."}, "notes": ["Our DFT code projects the states on free atoms' orbitals, made orthogonal by Löwdin's method, and our own script averages over energy, so counts and shares are approximate.", "A shell's centre is the mean energy of the middle 80% of its filled states, over all its element's atoms, and its marks are the means around their 10% and 90% points. Its count includes its share of the bonds, so a formally empty shell has one too.", "Energies are from the Fermi level, and states are counted down to −12 eV, or −17 for Ti 3d and Si 3p. A shell may have gaps between its marks, so its centre is a mean and needn't be a level. Weight in a distant band can pull a mark far out, and the centre too.", "Densities of states are of both spins, and are converged to about 5%, except beside narrow peaks and in dips. Those at the Fermi level are averaged over about 0.1 eV, so beside a steep edge they take in its tail.", "The rest of the states lies in shells that aren't named, such as most elements' outer s, or in no orbital, as between the atoms. Most metals' empty p shells aren't projected on, so their neighbours' counts and shares take in part of that weight."], "values": {"filled_shells": {"Ti 3d": {"electrons_per_atom": 2.9, "centre_eV": -3.1, "lower_mark_eV": -4.9, "upper_mark_eV": -1.4}, "Ni 3d": {"electrons_per_atom": 8.9, "centre_eV": -2.62, "lower_mark_eV": -4.3, "upper_mark_eV": -1.3}, "Si 3p": {"electrons_per_atom": 3.2, "centre_eV": -4.78, "lower_mark_eV": -6.9, "upper_mark_eV": -1.8}}, "states_at_the_fermi_level_per_eV_per_atom": 0.19, "mean_states_per_eV_per_atom_in_ranges_from_the_fermi_level": {"−1.5 to 0 eV": 0.66, "−0.3 to 0 eV": 0.12, "0 to 0.3 eV": 0.43, "0 to 1.5 eV": 0.85}, "shares_at_the_fermi_level_percent": {"Ni 3d": 54, "Si 3p": 17, "Ti 3d": 10, "the rest": 19}, "states_at_the_fermi_level_per_eV_per_atom_of_its_element": {"Ti 3d": 0.13, "Ni 3d": 0.14, "Si 3p": 0.22}}, "structure": {"cell": {"a": 3.625, "c": 6.237}, "sites": [["Ti", "1a", 0, 0, 0], ["Ni", "1c", 0.5, 0.5, 0], ["Ni", "4i", 0, 0.5, 0.2818], ["Si", "1d", 0.5, 0.5, 0.5]], "relaxed_in": "r²SCAN", "starting_structure": "a calculated one from the Alexandria database"}, "ground_state": {"method": "r²SCAN", "program": "our DFT code", "energy_above_hull_meV_per_atom": 69, "magnetic_order": "none"}, "notes_on_the_results": {"notes": ["Within 1.5 eV of the Fermi level the density of states, per eV and atom and averaged over about 0.1 eV, is highest (2.31) at the lower end of that range. Within 1.5 eV of the Fermi level it is lowest (0.098) at −0.35 eV."]}, "run_times": {"this_property": ["Our DFT code, r²SCAN single point with density of states (7 atoms, 600 k-points, 3,564-point k-mesh for the density of states): 53 s on 4 vCPUs (AMD EPYC)."]}}